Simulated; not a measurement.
{"material": "amorphous SiO₂/largely crystalline HfO₂ with an oxide layer of 50% Ba and 50% W", "family": "dipole layers between amorphous silica and largely crystalline hafnia", "design": {"dopant": "Ba", "codopant": "W", "share": 50}, "added_cations_1e14_per_cm2": {"Ba": 3.63, "W": 3.63}, "method": "Learned potentials made this structure. NEP89 quenched the two films, and PET-MAD relaxed them, and then, with every mass set to 25 u, melted the middle of the stack at 5000 K, held it at 3200 K for 4.5 ps, cooled it to 1400 K in 9 ps and then to 100 K, and relaxed it. r²SCAN at 500 eV (PAW, Γ point, dipole correction) then relaxed it for up to 12 steps, towards 0.12 eV/Å. Atoms tagged 0 stayed where the potentials put them, and those tagged 2 moved as one body. The undoped stacks' and crystalline oxides' values were calculated beforehand in the DFT code, with the same PAW files. A threshold shift is the vacuum step of a blank, which is the same stack with a layer of HfO₂, less this stack's.", "check_against_measurements": "This method missed its check: for six elements, differences between mean shifts were 0.32 V off, where 0.25 was allowed and predicting no change gives 0.44. That supports a large change's direction, and not its size. The other quantities are unchecked. No measured shift was compared for Ba. No measured shift was compared for W.", "limits": "There is no silicon channel, gate metal or fixed charge, and the layer was put at the interface by hand. The potentials have no explicit long-range electrostatics. PET-MAD's energies favour large dipoles more than r²SCAN's do, so it probably exaggerates differences between layers. The slab's free faces can set its gap. The melt's height is fixed by an assumed volume for each oxide, which the added thickness mostly repeats.", "note": "This is one small glass. Its step scatters from glass to glass by 0.6 to 1.2 V, depending on the layer, so only the mean of many is a prediction. A state's shares are as the DFT code divides it among the atoms, and another division would give other shares.", "zero_of_the_shifts": "The blank only adds HfO₂ to HfO₂, which should shift nothing, yet its vacuum step lies 0.26 ± 0.05 V from that of the stack with no layer, for an unknown cause. So the zero of these shifts is unsure by about that much, and those from the blank were mostly more negative than the measured ones.", "threshold_shift_of_all_cells_V": {"mean": -0.804, "standard_error": 0.086, "cells": 128, "mean_from_the_stack_with_no_layer": -0.54}, "r2SCAN": {"vacuum_step_hafnia_less_silica_eV": 0.675, "slab_gap_eV": 2.969, "highest_filled_state_shares": {"O": 0.95, "Si": 0.0, "Hf": 0.05, "Ba": 0.0, "W": 0.0}, "lowest_empty_state_shares": {"O": 0.42, "Si": 0.01, "Hf": 0.03, "Ba": 0.02, "W": 0.52}, "threshold_shift_V": -1.222, "largest_force_left_eV_per_angstrom": 0.068, "dopants": {"Ba": {"effective_coordination_number": 5.64, "oxygen_bond_angstrom": 2.717, "share_of_its_oxygens_on_Si": 0.29, "share_of_its_oxygens_on_Hf": 0.5}, "W": {"effective_coordination_number": 4.17, "oxygen_bond_angstrom": 1.802, "share_of_its_oxygens_on_Si": 0.12, "share_of_its_oxygens_on_Hf": 0.53}}, "Si_O_Si_bridges": 46, "oxygens_on_one_Si": 5, "O_O_bonds": 0}, "structure_from_the_learned_potentials": {"cell_angstrom": [10.5, 10.5, 30.0], "elements": "O O Si Si O O O O O Si O O O Si Si Si O O Si O Si O O Si O Si O Si O O O O O O O Si Si O Si O Si Si Si O O O Si Si O Si O O O O Si O O Si O O O O O O Si O O O O O Si O Hf O O O O Hf Hf Hf O O O O O Hf O Hf O Hf O O O O Hf Hf O O Hf O O O Hf Hf Hf O O O O Hf O O Hf O O Hf Hf O O O O O O O O Hf O Hf O O O O Hf O O O Hf Hf O Hf O O Hf O O O Ba Ba O W O Ba O O O O O O Ba W O W O W O O O O", "tags": "010111000101001111101011001110110110000000100001010000011011101101010011221212221111212121112222121211121222112221121122122111121112122122211212111111111111111111111111", "positions_angstrom": [[4.548, 9.423, 6.11], [9.884, 3.589, 9.106], [1.286, 8.733, 8.719], [0.479, 2.491, 9.602], [5.19, 4.8, 13.451], [3.886, 10.362, 9.524], [8.358, 1.677, 8.28], [8.595, 7.397, 7.574], [8.01, 4.345, 7.385], [4.518, 6.802, 9.999], [7.079, 8.586, 5.62], [10.261, 1.556, 10.678], [4.397, 6.359, 8.497], [4.321, 5.8, 7.0], [5.665, 8.58, 11.729], [3.211, 9.303, 10.557], [8.829, 8.651, 9.828], [7.251, 5.437, 11.892], [8.772, 5.975, 11.644], [0.946, 1.65, 8.262], [9.352, 7.323, 9.02], [2.76, 8.645, 8.032], [6.007, 1.362, 9.547], [4.469, 3.331, 13.55], [8.089, 6.135, 5.394], [7.242, 4.876, 6.041], [7.056, 9.421, 11.79], [4.355, 1.389, 9.438], [4.282, 9.46, 11.832], [6.336, 0.711, 5.138], [5.743, 7.859, 10.251], [3.215, 7.662, 10.419], [6.229, 2.314, 7.178], [5.644, 7.351, 12.808], [3.024, 3.426, 12.758], [0.662, 1.818, 6.652], [0.393, 9.435, 6.044], [3.767, 2.085, 8.112], [6.037, 2.273, 5.58], [2.039, 2.406, 6.076], [8.977, 3.139, 7.849], [6.831, 1.205, 8.178], [0.257, 0.786, 12.102], [0.237, 0.528, 5.745], [6.647, 10.227, 7.557], [4.456, 2.57, 5.439], [3.451, 2.866, 6.695], [8.606, 8.935, 11.407], [1.895, 8.942, 5.603], [2.61, 2.518, 11.49], [9.952, 2.892, 6.566], [6.951, 3.549, 5.068], [3.434, 4.455, 6.977], [9.718, 8.455, 5.451], [8.378, 7.651, 5.986], [4.013, 2.215, 10.755], [1.694, 3.259, 10.365], [3.227, 8.516, 6.458], [9.467, 10.195, 11.815], [9.74, 5.005, 12.484], [3.298, 9.407, 17.987], [3.613, 6.975, 6.13], [5.35, 2.074, 13.33], [4.773, 5.566, 11.009], [6.135, 9.835, 6.06], [8.977, 6.087, 10.02], [0.512, 7.299, 8.896], [8.933, 7.536, 12.208], [0.296, 9.447, 7.658], [5.799, 5.492, 6.434], [5.732, 5.784, 12.32], [1.594, 9.473, 10.171], [1.473, 0.157, 23.402], [5.307, 8.912, 22.923], [3.809, 1.603, 19.59], [0.104, 0.161, 24.875], [1.553, 5.127, 19.341], [9.31, 1.907, 24.502], [1.472, 7.158, 23.401], [9.31, 8.906, 24.505], [4.385, 6.969, 19.943], [6.634, 3.643, 21.254], [4.141, 3.85, 20.723], [6.044, 9.172, 19.005], [5.353, 7.16, 24.881], [9.616, 3.856, 14.171], [8.164, 0.157, 24.93], [5.435, 5.477, 20.734], [2.584, 1.907, 23.118], [0.132, 5.37, 20.642], [1.298, 3.56, 21.298], [6.346, 5.055, 19.051], [0.105, 7.16, 24.875], [8.164, 3.658, 24.929], [4.057, 8.906, 24.506], [6.721, 7.158, 23.407], [8.181, 4.102, 17.313], [0.057, 5.413, 22.918], [2.474, 0.064, 19.607], [7.832, 1.908, 23.118], [7.803, 7.077, 17.063], [9.112, 0.396, 20.865], [5.426, 2.02, 20.745], [1.472, 3.658, 23.401], [7.65, 10.293, 19.456], [8.164, 7.157, 24.932], [5.353, 0.159, 24.879], [7.833, 5.408, 23.118], [8.474, 0.212, 17.703], [2.532, 3.457, 19.651], [7.835, 8.907, 23.119], [5.353, 3.659, 24.881], [4.056, 5.407, 24.507], [0.708, 7.251, 21.144], [0.596, 9.836, 18.93], [4.057, 1.906, 24.508], [10.343, 0.899, 17.756], [9.25, 5.448, 15.322], [0.058, 8.912, 22.918], [5.306, 5.412, 22.924], [6.522, 7.112, 21.372], [0.104, 3.659, 24.873], [2.912, 3.658, 24.929], [0.127, 6.587, 17.148], [1.15, 4.181, 15.086], [10.32, 1.992, 20.798], [8.659, 8.617, 19.894], [6.722, 0.156, 23.407], [6.303, 0.155, 21.207], [9.271, 3.744, 20.967], [9.428, 2.306, 18.897], [2.912, 0.157, 24.93], [5.253, 8.651, 20.754], [0.057, 1.912, 22.916], [2.586, 8.908, 23.115], [1.203, 0.218, 21.288], [9.309, 5.407, 24.503], [6.721, 3.658, 23.407], [5.306, 1.913, 22.923], [7.926, 3.737, 19.384], [1.273, 1.839, 19.249], [2.911, 7.157, 24.928], [10.314, 9.073, 20.742], [2.584, 5.408, 23.116], [3.148, 6.009, 15.968], [4.696, 0.422, 16.004], [6.834, 1.975, 16.178], [7.424, 1.778, 12.061], [0.586, 10.24, 13.509], [3.141, 10.218, 16.386], [7.88, 3.19, 14.146], [5.27, 7.159, 17.516], [1.899, 1.117, 11.905], [6.753, 1.949, 19.228], [3.541, 9.565, 20.815], [10.343, 9.821, 16.017], [8.193, 0.165, 14.374], [10.143, 1.918, 13.206], [0.635, 7.476, 14.862], [2.682, 4.326, 15.964], [9.912, 1.972, 15.846], [9.872, 0.478, 14.743], [9.206, 5.526, 19.147], [9.01, 5.825, 17.196], [4.008, 3.372, 15.154], [2.766, 8.962, 15.214], [1.853, 0.948, 16.683], [2.799, 3.64, 17.575]]}, "structure_after_r2SCAN": {"cell_angstrom": [10.5, 10.5, 30.0], "elements": "O O Si Si O O O O O Si O O O Si Si Si O O Si O Si O O Si O Si O Si O O O O O O O Si Si O Si O Si Si Si O O O Si Si O Si O O O O Si O O Si O O O O O O Si O O O O O Si O Hf O O O O Hf Hf Hf O O O O O Hf O Hf O Hf O O O O Hf Hf O O Hf O O O Hf Hf Hf O O O O Hf O O Hf O O Hf Hf O O O O O O O O Hf O Hf O O O O Hf O O O Hf Hf O Hf O O Hf O O O Ba Ba O W O Ba O O O O O O Ba W O W O W O O O O", "tags": "010111000101001111101011001110110110000000100001010000011011101101010011221212221111212121112222121211121222112221121122122111121112122122211212111111111111111111111111", "positions_angstrom": [[4.548, 9.423, 6.11], [9.893, 3.597, 9.088], [1.286, 8.733, 8.719], [0.463, 2.487, 9.623], [5.123, 4.906, 13.462], [3.898, 10.357, 9.471], [8.358, 1.677, 8.28], [8.595, 7.397, 7.574], [8.01, 4.345, 7.385], [4.529, 6.819, 9.992], [7.079, 8.586, 5.62], [10.22, 1.629, 10.743], [4.397, 6.359, 8.497], [4.321, 5.8, 7.0], [5.676, 8.639, 11.683], [3.224, 9.311, 10.519], [8.868, 8.703, 9.824], [7.234, 5.469, 11.891], [8.752, 6.036, 11.68], [0.946, 1.65, 8.262], [9.349, 7.346, 9.038], [2.76, 8.645, 8.032], [5.995, 1.386, 9.54], [4.339, 3.482, 13.666], [8.089, 6.135, 5.394], [7.242, 4.876, 6.041], [7.049, 9.504, 11.722], [4.344, 1.394, 9.453], [4.281, 9.503, 11.793], [6.336, 0.711, 5.138], [5.736, 7.905, 10.207], [3.224, 7.67, 10.417], [6.229, 2.314, 7.178], [5.656, 7.415, 12.757], [2.966, 3.521, 12.756], [0.662, 1.818, 6.652], [0.393, 9.435, 6.044], [3.767, 2.085, 8.112], [6.037, 2.273, 5.58], [2.039, 2.406, 6.076], [8.977, 3.139, 7.849], [6.831, 1.205, 8.178], [0.15, 0.928, 12.25], [0.237, 0.528, 5.745], [6.647, 10.227, 7.557], [4.456, 2.57, 5.439], [3.451, 2.866, 6.695], [8.612, 9.01, 11.404], [1.895, 8.942, 5.603], [2.574, 2.531, 11.544], [9.952, 2.892, 6.566], [6.951, 3.549, 5.068], [3.434, 4.455, 6.977], [9.718, 8.455, 5.451], [8.378, 7.651, 5.986], [3.973, 2.138, 10.814], [1.711, 3.234, 10.35], [3.227, 8.516, 6.458], [9.49, 10.228, 11.871], [9.71, 5.113, 12.566], [2.921, 9.934, 18.222], [3.613, 6.975, 6.13], [5.198, 2.193, 13.54], [4.795, 5.59, 10.994], [6.135, 9.835, 6.06], [8.965, 6.126, 10.046], [0.512, 7.299, 8.896], [8.863, 7.606, 12.203], [0.296, 9.447, 7.658], [5.799, 5.492, 6.434], [5.727, 5.834, 12.323], [1.61, 9.486, 10.155], [1.055, 0.634, 23.642], [4.89, 9.388, 23.163], [3.403, 2.023, 19.931], [-0.314, 0.638, 25.115], [1.171, 5.55, 19.516], [8.892, 2.384, 24.742], [1.054, 7.634, 23.641], [8.892, 9.382, 24.745], [4.055, 7.426, 20.134], [6.26, 4.118, 21.475], [3.78, 4.335, 20.9], [5.676, 9.66, 19.237], [4.935, 7.637, 25.121], [9.452, 4.047, 14.32], [7.746, 0.634, 25.171], [5.08, 5.952, 20.966], [2.167, 2.384, 23.359], [-0.238, 5.815, 20.829], [0.922, 4.016, 21.509], [6.032, 5.561, 19.276], [-0.313, 7.637, 25.116], [7.746, 4.135, 25.169], [3.639, 9.383, 24.746], [6.303, 7.634, 23.647], [7.817, 4.456, 17.481], [-0.361, 5.89, 23.158], [2.09, 0.493, 19.886], [7.415, 2.384, 23.359], [7.562, 7.39, 17.077], [8.714, 0.864, 21.123], [5.047, 2.502, 20.996], [1.054, 4.134, 23.642], [7.272, 10.794, 19.685], [7.746, 7.633, 25.172], [4.935, 0.636, 25.12], [7.415, 5.885, 23.358], [8.124, 0.622, 17.89], [2.163, 3.9, 19.862], [7.417, 9.384, 23.359], [4.935, 4.136, 25.121], [3.639, 5.884, 24.747], [0.276, 7.705, 21.343], [0.204, 10.292, 19.159], [3.64, 2.383, 24.748], [9.985, 1.317, 17.979], [9.064, 5.626, 15.456], [-0.36, 9.388, 23.159], [4.889, 5.889, 23.164], [6.137, 7.595, 21.606], [-0.314, 4.136, 25.114], [2.494, 4.135, 25.169], [-0.129, 6.849, 17.272], [0.983, 4.314, 15.297], [9.944, 2.448, 21.032], [8.255, 9.096, 20.116], [6.304, 0.633, 23.648], [5.899, 0.621, 21.433], [8.891, 4.208, 21.163], [9.027, 2.689, 19.126], [2.494, 0.634, 25.17], [4.877, 9.126, 20.996], [-0.361, 2.389, 23.157], [2.168, 9.384, 23.355], [0.805, 0.699, 21.52], [8.891, 5.884, 24.744], [6.303, 4.135, 23.647], [4.888, 2.39, 23.163], [7.542, 4.18, 19.592], [0.893, 2.297, 19.425], [2.494, 7.634, 25.169], [9.896, 9.534, 20.991], [2.167, 5.884, 23.357], [2.879, 6.29, 16.027], [4.344, 0.972, 16.291], [6.618, 2.312, 16.319], [7.272, 1.876, 12.243], [0.421, 10.452, 13.724], [2.81, 10.696, 16.607], [7.702, 3.431, 14.179], [5.032, 7.608, 17.777], [1.803, 1.193, 12.041], [6.349, 2.414, 19.446], [3.092, 9.879, 21.026], [10.039, 10.069, 16.229], [8.034, 0.358, 14.433], [9.969, 2.093, 13.267], [0.549, 7.744, 15.086], [2.516, 4.583, 16.128], [9.57, 2.264, 15.926], [9.679, 0.697, 14.919], [8.877, 5.921, 19.267], [8.736, 6.125, 17.318], [3.835, 3.679, 15.241], [2.563, 9.368, 15.473], [1.451, 1.383, 16.77], [2.673, 4.038, 17.795]]}, "run_times": ["melt and quench of 2 cells with the learned potential PET-MAD, 64 runs (168 atoms): 2,217 to 6,016 s each on 4 vCPUs (AMD EPYC, Intel Xeon).", "r²SCAN relaxation, 128 runs (168 atoms): 144 to 1,282 s each on 16 vCPUs (AMD EPYC, Intel Xeon).", "HSE06 single point, 4 runs (168 atoms): 447 to 1,241 s each on 16 vCPUs (AMD EPYC, Intel Xeon)."]}